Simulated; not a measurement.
{"formula": "Sr2CoSbO6", "space_group": "C2/m", "property": "barrier to an ion's migration", "of": {"ion": "Sr", "charge": 2, "mechanism": "interstitial", "path": "the easiest"}, "method": {"name": "a search for hops in the learned potential PET-OMat, which gave no path to be calculated in r²SCAN+U (U = 2.3 eV on Co)", "program": "UPET 0.3.1 and ASE 3.30", "known_error": "For insulators' own interstitials we have compared only four barriers with measurements, and plain r²SCAN was 0.2 to 0.4 eV too low for F in three fluorites, and 0.06 for Ag in AgBr; none of those tests was on a magnet."}, "notes": ["Within one search, any second potential only recalculates the energies, with no atom moved, and its figures aren't given here.", "The values leave out spin–orbit coupling.", "The remaining notes are on the crystal's structure and ground state.", "In our tests on oxides, the gap in r²SCAN with a U missed measured ones by 0.5 eV on average, and was about as often too wide as too narrow.", "r²SCAN+U can choose the wrong magnetic order, or give one to a crystal that really has none."], "caution": "Some of these results are doubtful; see the notes after them.", "values": {"barrier_eV": null}, "structure": {"cell": {"a": 9.544, "b": 5.648, "c": 5.687, "beta": 126.13}, "sites": [["Sr", "4i", 0.2497, 0, 0.7481], ["Co", "2a", 0, 0, 0], ["Sb", "2d", 0, 0.5, 0.5], ["O", "4i", 0.2435, 0, 0.1934], ["O", "8j", 0.0271, 0.2548, 0.2837]], "relaxed_in": "r²SCAN+U (U = 2.3 eV on Co)", "starting_structure": "a calculated one from the Materials Project"}, "ground_state": {"method": "r²SCAN+U", "program": "dft", "energy_above_hull_meV_per_atom": 5, "magnetic_order": "antiferromagnetic", "kind_of_order_is_decided_in_this_method": false}, "notes_on_the_results": {"notes": ["No barrier is given, since in the learned potential PET-OMat the extra Sr takes a site of Co and pushes that atom out, which would then move on in its place.", "The search ran in the learned potential PET-OMat, in a supercell of 80 atoms that repeats every 11.1 Å, with the crystal's lattice held. The interstitial and its saddles were then relaxed again in a cell of 320 atoms (16.0 Å), whose energies are given. The potential has no notion of charge.", "In PET-OMat the perfect supercell is slightly unstable: relaxed from small random shifts, its atoms end up to 0.17 Å from their sites, and its energy falls by 0.7 meV per atom, or 0.05 eV in all. The hops are those of the distorted supercell, with one of each kind standing for the rest.", "The interstitial can rest in several forms. The lowest turned up only along one of the paths, and is at (0.00, 0.00, 0.00), with 6 O at 2.20 to 2.31 Å and 1 Co at 3.03 Å (1 atom of Co has moved 3.1 Å). Form A, which is 1.28 eV higher, is a pair of Sr atoms 2.44 Å apart that share one Sr site. Form B, which is 1.29 eV higher, is at (0.75, 0.16, 0.09), with 6 O at 2.31 to 2.64 Å, 2 more O at 2.71 Å, 2 Co at 2.93 Å, 2 Sb at 2.96 Å and 1 Sr at 2.51 Å. Form C, which is 1.84 eV higher, is a pair of Sr atoms 2.52 Å apart that share one Sr site. Form D, which is 1.46 eV higher, is at (0.50, 0.16, 0.00), with 6 O at 2.24 to 2.51 Å, 1 Co at 2.56 Å and 2 Sr at 2.76 Å.", "Energies are counted from the interstitial's lowest form. The interstitial's lowest hops are one from form A to form D, in which 2 atoms move together, by 2.01 and 1.28 Å, with its saddle at 1.66 eV; one from form D to form C, in which 2 atoms move together, by 1.25 and 1.01 Å, at 1.84 eV; one from form D to form D, of 1.78 Å, at 1.86 eV; one from form C to form C, in which 3 atoms move, but not in step, by 1.34, 1.25 and 1.25 Å, at 1.89 eV; one from form A to form A, in which the interstitial only turns in place, 2 atoms moving by 1.86 and 1.59 Å, at 1.93 eV. Of 24 candidate hops, 14 were followed to a saddle.", "As the potential relaxes them, without DFT, the hops that it followed to a saddle cross the crystal in the ab plane at 1.93 eV, which fails a check and may be far off. That figure doesn't count as a value. Halfway along, and roughly relaxed by the potential in the smaller cell, 2 hops whose saddles weren't reached lie at 1.56 eV and 1.67 eV. The search broke down there, so that is no result. Every barrier, place, length and energy here, but the perfect crystal's, comes from structures that the learned potential relaxed and DFT didn't."]}, "run_times": {"this_property": ["The learned potential PET-OMat, relaxations and nudged elastic bands for an interstitial's hops, then single points of the smaller cell in MACE-MPA-0 (81 atoms, at least 14 paths, minima and saddles relaxed again with 321 atoms): 2.4 h on 16 vCPUs (AMD EPYC)."]}}